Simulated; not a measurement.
{"formula": "CsHoZnSe3", "space_group": "Cmcm", "property": "phonon spectrum", "method": {"name": "harmonic phonons by finite displacements in r²SCAN+rVV10", "program": "Our DFT code for the forces and phonopy 4.13 for the interpolation, with our own scripts for the force constants and sums", "known_error": "In our tests of r²SCAN on insulators without moments, the highest optical frequency at Γ, without any longitudinal shift, was typically 1.3% from the measured one (91 crystals) and the entropy at 298 K 1.2% (62), with nine in ten within about 6 and 4%, but one soft polar mode was 30% too low."}, "notes": ["The force constants are from frozen waves at 6 distinct wavevectors, on a superlattice that is at least 8 Å across.", "The LO–TO splitting is from Born charges and ε∞ found by perturbation theory in our DFT code with r²SCAN.", "The optical frequencies at Γ are without the shift of the longitudinal modes.", "On a superlattice under 10 Å across the displacements may be off by 5% or more, since it has few of the long waves on which they rest.", "The sums over the modes are given whether or not the crystal survives to each temperature, and leave out anharmonicity and thermal expansion.", "The sums also lack the part of the 4f electrons that are held in the core.", "An instability between the calculated wavevectors could be missed, as could a weak one to a uniform strain.", "The Debye temperature is that of a Debye spectrum with the same mean frequency, and can lie far from the usual one, which rests on the sound waves.", "The dispersion's lines are in the reciprocal axes of the conventional cell, and run from Γ up to the wave that doubles the primitive cell. A point with * is interpolated, which is least sure for the lowest branches, and can make a real mode imaginary. At ζ = 0 the longitudinal modes have their shift for that direction. On a superlattice under 10 Å across, a low mode with * can be off by half or more, as one was in our test of HfVGe.", "Wavevectors q are in the reciprocal axes of the conventional cell. After ≡ comes the shortest equivalent one.", "Our tests of these vibrations against measurement had no crystal with a partly filled 4f shell in the core.", "The remaining notes are on the crystal's structure and ground state.", "Ho is calculated as trivalent, with its 4f electrons held in the core, so their moment and levels are left out. Its PAW file is pslibrary's, regenerated with an added f projector that was set by agreement with VASP.", "The gap in r²SCAN+rVV10 is usually too narrow, but the 4f levels that are left out, above all Pr's and Tb's, can really lie inside a wide gap, and make the real one narrower still."], "structure": {"cell": {"a": 4.105, "b": 15.796, "c": 10.836}, "sites": [["Cs", "4c", 0, 0.2588, 0.25], ["Ho", "4a", 0, 0, 0], ["Zn", "4c", 0, 0.5407, 0.25], ["Se", "4c", 0, 0.946, 0.25], ["Se", "8f", 0, 0.3813, 0.5572]], "relaxed_in": "r²SCAN+rVV10", "starting_structure": "a measured one from the Crystallography Open Database"}, "values": {"has_imaginary_modes": false, "highest_frequency_cm-1": 246, "optical_frequencies_at_gamma_cm-1": [37, 47, 52, 52, 52, 57, 63, 76, 77, 80, 83, 83, 86, 97, 111, 128, 128, 129, 131, 148, 149, 155, 157, 159, 167, 171, 172, 173, 190, 198, 221, 234, 236], "highest_longitudinal_frequency_at_gamma_cm-1": 246, "frequencies_at_zone_boundary_cm-1": {"q = (1, 0, 0) ≡ (0, 1, 0)": [21, 27, 32, 42, 42, 50, 50, 52, 58, 64, 68, 75, 80, 83, 84, 87, 97, 114, 128, 128, 129, 131, 148, 150, 155, 157, 161, 168, 172, 173, 175, 190, 199, 231, 232, 238], "q = (0, 0, 1/2)": [22, 22, 30, 30, 46, 46, 56, 56, 66, 66, 72, 72, 80, 80, 82, 82, 106, 106, 128, 128, 130, 130, 151, 151, 156, 156, 168, 168, 170, 170, 197, 197, 208, 208, 243, 243], "q = (1, 0, 1/2) ≡ (0, 1, 1/2)": [31, 31, 40, 40, 50, 50, 52, 52, 60, 60, 70, 70, 79, 79, 80, 80, 107, 107, 128, 128, 130, 130, 151, 151, 156, 156, 165, 165, 172, 172, 191, 191, 210, 210, 240, 240], "q = (1/2, 1/2, 0)": [41, 42, 51, 59, 61, 62, 68, 69, 70, 72, 77, 80, 91, 95, 105, 106, 111, 111, 130, 138, 145, 146, 150, 154, 161, 166, 167, 168, 168, 171, 186, 186, 187, 194, 227, 235], "q = (1/2, 1/2, 1/2)": [41, 41, 56, 56, 63, 63, 68, 68, 77, 77, 81, 81, 83, 83, 107, 107, 111, 111, 133, 133, 147, 147, 154, 154, 156, 156, 168, 168, 173, 173, 188, 188, 190, 190, 232, 232]}, "dispersion_cm-1": {"(ζ, 0, 0)": {"ζ = 0": [0, 0, 0, 37, 47, 52, 52, 52, 57, 63, 76, 77, 80, 83, 83, 86, 97, 111, 128, 128, 131, 148, 149, 150, 155, 159, 167, 171, 171, 173, 190, 198, 199, 221, 234, 236], "ζ = 1/2*": [41, 41, 52, 59, 59, 63, 67, 70, 70, 72, 77, 80, 91, 95, 104, 107, 110, 111, 130, 138, 145, 146, 150, 154, 161, 166, 167, 168, 169, 171, 186, 186, 187, 194, 227, 235], "ζ = 1": [21, 27, 32, 42, 42, 50, 50, 52, 58, 64, 68, 75, 80, 83, 84, 87, 97, 114, 128, 128, 129, 131, 148, 150, 155, 157, 161, 168, 172, 173, 175, 190, 199, 231, 232, 238]}, "(0, ζ, 0)": {"ζ = 0": [0, 0, 0, 37, 47, 52, 52, 52, 57, 63, 77, 79, 80, 83, 86, 93, 97, 112, 128, 128, 129, 131, 148, 149, 155, 157, 159, 167, 171, 171, 181, 190, 198, 231, 234, 236], "ζ = 1/2*": [14, 18, 27, 35, 47, 48, 52, 54, 54, 66, 71, 76, 83, 83, 87, 88, 97, 113, 128, 128, 129, 131, 148, 150, 155, 157, 160, 167, 172, 172, 178, 190, 198, 231, 233, 237], "ζ = 1": [21, 27, 32, 42, 42, 50, 50, 52, 58, 64, 68, 75, 80, 83, 84, 87, 97, 114, 128, 128, 129, 131, 148, 150, 155, 157, 161, 168, 172, 173, 175, 190, 199, 231, 232, 238]}, "(0, 0, ζ)": {"ζ = 0": [0, 0, 0, 38, 47, 52, 52, 52, 57, 64, 76, 77, 80, 83, 83, 86, 105, 111, 128, 128, 129, 131, 148, 155, 157, 159, 159, 167, 171, 173, 190, 198, 202, 221, 236, 246], "ζ = 1/4*": [11, 16, 27, 36, 41, 51, 53, 54, 57, 67, 75, 78, 81, 81, 82, 84, 105, 109, 128, 128, 129, 131, 149, 155, 155, 156, 164, 168, 171, 172, 193, 199, 202, 216, 238, 245], "ζ = 1/2": [22, 22, 30, 30, 46, 46, 56, 56, 66, 66, 72, 72, 80, 80, 82, 82, 106, 106, 128, 128, 130, 130, 151, 151, 156, 156, 168, 168, 170, 170, 197, 197, 208, 208, 243, 243]}}, "density_of_states": {"bin_width_cm-1": 20, "percent_of_modes": [0, 4, 13, 17, 9, 7, 8, 13, 13, 8, 2, 6, 0]}, "mean_frequency_cm-1": 121, "mean_frequency_by_element_cm-1": {"Cs": 58, "Ho": 101, "Zn": 144, "Se": 141}, "debye_temperature_of_the_mean_frequency_K": 232, "widest_gap_cm-1": 14, "branch_groups": [{"branches": 18, "range_cm-1": [0, 114], "kinetic_energy_percent": {"Cs": 33, "Se": 28, "Ho": 24, "Zn": 16}}, {"branches": 18, "range_cm-1": [128, 246], "kinetic_energy_percent": {"Se": 72, "Zn": 18}}], "zero_point_energy_meV_per_atom": 22.5, "vibrational_free_energy_meV_per_atom": {"50 K": 21, "100 K": 15, "200 K": -12, "298 K": -51, "600 K": -212, "1000 K": -487}, "vibrational_entropy_J_per_K_mol_atoms": {"50 K": 7.2, "100 K": 17.8, "200 K": 32.7, "298 K": 42.2, "600 K": 59.3, "1000 K": 72.0}, "isochoric_heat_capacity_J_per_K_mol_atoms": {"50 K": 11.4, "100 K": 19.1, "200 K": 23.2, "298 K": 24.1, "600 K": 24.7, "1000 K": 24.9}, "isochoric_specific_heat_at_298_K_J_per_g_K": 0.241, "mean_on_site_force_constant_N_per_m": {"Cs": 29, "Ho": 122, "Zn": 96, "Se": 103}, "rms_displacement_along_one_axis_at_298_K_Å": {"Cs": 0.146, "Ho": 0.099, "Zn": 0.115, "Se": 0.102}, "rms_displacement_along_one_axis_at_0_K_Å": {"Cs": 0.049, "Ho": 0.036, "Zn": 0.049, "Se": 0.043}, "rms_displacement_by_axis_at_298_K_Å": {"Cs": {"a": 0.132, "b": 0.127, "c": 0.176}, "Ho": {"a": 0.088, "b": 0.118, "c": 0.09}, "Zn": {"a": 0.112, "b": 0.13, "c": 0.1}, "Se": {"a": 0.098, "b": 0.109, "c": 0.099}}}, "ground_state": {"method": "r²SCAN+rVV10", "program": "our DFT code", "energy_above_hull_meV_per_atom": 0, "magnetic_order_without_4f_moments": "none"}, "notes_on_the_results": {"notes": ["The zone's boundary is listed only where a wave doubles the cell. The softest mode there has 45% of its kinetic energy on Se, 39% on Ho and 13% on Zn, and moves the atoms mostly along c."]}, "run_times": {"this_property": ["Our DFT code, r²SCAN+rVV10 single point, 56 runs: from 13 s (12 atoms, 64 k-points) to 48 s (24 atoms, 32 k-points) on 16 vCPUs (AMD EPYC), summing to 25 min.", "Our DFT code, r²SCAN DFPT permittivity and Born charges with their ground state (12 atoms, 81 k-points, 768-point k-mesh for the field's response in a reduced basis): 4.8 min on 16 vCPUs (AMD EPYC).", "phonopy, phonon spectrum and thermal properties from given force constants (12 atoms): 3 s on 4 vCPUs (AMD EPYC).", "phonopy, phonon density of states from given force constants (12 atoms): 2 s on 4 vCPUs (AMD EPYC).", "phonopy, phonon dispersion from given force constants (12 atoms): 2 s on 4 vCPUs (AMD EPYC).", "Together these used 7.9 vCPU-hours."]}}